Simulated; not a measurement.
{"material": "amorphous SiO₂/largely crystalline HfO₂ with an oxide layer of 75% Sn and 25% Mo", "family": "dipole layers between amorphous silica and largely crystalline hafnia", "design": {"dopant": "Sn", "codopant": "Mo", "share": 25}, "added_cations_1e14_per_cm2": {"Mo": 1.81, "Sn": 5.44}, "method": "Learned potentials made this structure. NEP89 quenched the two films, and PET-MAD relaxed them, and then, with every mass set to 25 u, melted the middle of the stack at 5000 K, held it at 3200 K for 4.5 ps, cooled it to 1400 K in 9 ps and then to 100 K, and relaxed it. r²SCAN at 500 eV (PAW, Γ point, dipole correction) then relaxed it for up to 12 steps, towards 0.12 eV/Å. Atoms tagged 0 stayed where the potentials put them, and those tagged 2 moved as one body. The undoped stacks' and crystalline oxides' values were calculated beforehand in the DFT code, with the same PAW files. A threshold shift is the vacuum step of a blank, which is the same stack with a layer of HfO₂, less this stack's.", "check_against_measurements": "This method missed its check: for six elements, differences between mean shifts were 0.32 V off, where 0.25 was allowed and predicting no change gives 0.44. That supports a large change's direction, and not its size. The other quantities are unchecked. No measured shift was compared for Mo. No measured shift was compared for Sn.", "limits": "There is no silicon channel, gate metal or fixed charge, and the layer was put at the interface by hand. The potentials have no explicit long-range electrostatics. PET-MAD's energies favour large dipoles more than r²SCAN's do, so it probably exaggerates differences between layers. The slab's free faces can set its gap. The melt's height is fixed by an assumed volume for each oxide, which the added thickness mostly repeats.", "note": "This is one small glass. Its step scatters from glass to glass by 0.6 to 1.2 V, depending on the layer, so only the mean of many is a prediction. A state's shares are as the DFT code divides it among the atoms, and another division would give other shares.", "zero_of_the_shifts": "The blank only adds HfO₂ to HfO₂, which should shift nothing, yet its vacuum step lies 0.26 ± 0.05 V from that of the stack with no layer, for an unknown cause. So the zero of these shifts is unsure by about that much, and those from the blank were mostly more negative than the measured ones. This layer's mean shift is negative from the blank and positive from the stack with no layer, so the calculation doesn't show which way it moves a threshold.", "threshold_shift_of_all_cells_V": {"mean": -0.128, "standard_error": 0.074, "cells": 120, "mean_from_the_stack_with_no_layer": 0.146}, "r2SCAN": {"vacuum_step_hafnia_less_silica_eV": -0.585, "slab_gap_eV": 2.555, "highest_filled_state_shares": {"Si": 0.0, "O": 0.95, "Hf": 0.04, "Sn": 0.0, "Mo": 0.0}, "lowest_empty_state_shares": {"Si": 0.05, "O": 0.53, "Hf": 0.0, "Sn": 0.33, "Mo": 0.09}, "threshold_shift_V": -0.943, "largest_force_left_eV_per_angstrom": 0.092, "dopants": {"Mo": {"effective_coordination_number": 3.9, "oxygen_bond_angstrom": 1.768, "share_of_its_oxygens_on_Si": 0.0, "share_of_its_oxygens_on_Hf": 0.5}, "Sn": {"effective_coordination_number": 5.1, "oxygen_bond_angstrom": 2.022, "share_of_its_oxygens_on_Si": 0.23, "share_of_its_oxygens_on_Hf": 0.63}}, "Si_O_Si_bridges": 43, "oxygens_on_one_Si": 10, "O_O_bonds": 0}, "structure_from_the_learned_potentials": {"cell_angstrom": [10.5, 10.5, 30.0], "elements": "Si O O O O O O O O O Si O Si O O Si Si Si O O O O Si O O O O O Si O O Si O O O Si Si O O O O O O O O Si O Si O O Si Si Si O Si Si Si Si O O Si O O Si O O O Si O O Si O O O Hf Hf Hf O O Hf Hf O O O O Hf O O O Hf O O Hf O O O Hf O O Hf Hf Hf O Hf O O O O Hf O Hf O O O Hf Hf O O O O Hf O Hf O Hf O O O O Hf O O O O O O O Hf O O O O Hf Hf O Sn O Sn O O Sn O O O O O O O O Mo O Sn Sn O Mo O O Sn O O", "tags": "10111111100010110000100100100100111111000100100010111111100011001100011121121111111122221112121212122121122122222111212221212212122211211121122211111111111111111111111111", "positions_angstrom": [[6.75, 4.243, 11.566], [1.604, 3.578, 8.685], [8.994, 1.562, 9.742], [9.013, 2.522, 20.933], [7.388, 5.687, 12.049], [8.126, 9.593, 9.745], [7.313, 0.598, 11.666], [5.948, 4.594, 10.194], [5.619, 9.297, 10.549], [5.848, 6.997, 9.048], [1.526, 3.075, 7.152], [8.261, 9.441, 5.421], [8.462, 1.71, 11.273], [1.726, 1.472, 7.087], [9.778, 6.66, 11.979], [0.796, 7.31, 11.507], [8.939, 3.014, 6.067], [4.393, 4.19, 7.094], [9.164, 0.213, 7.544], [5.529, 4.785, 6.036], [3.876, 0.59, 10.916], [5.599, 0.946, 6.249], [9.341, 0.075, 5.926], [1.638, 5.967, 11.889], [7.541, 5.536, 7.605], [2.897, 3.779, 6.488], [3.584, 2.033, 13.09], [0.413, 10.182, 5.664], [8.28, 0.438, 8.864], [3.778, 5.916, 20.826], [4.138, 5.215, 8.327], [7.196, 8.347, 6.053], [0.156, 3.965, 11.024], [7.655, 8.341, 11.911], [0.464, 10.014, 10.332], [0.642, 0.74, 11.375], [1.432, 9.032, 9.469], [5.897, 3.526, 12.668], [1.435, 9.415, 7.904], [3.192, 10.084, 6.016], [8.231, 4.339, 5.364], [9.799, 1.312, 12.105], [5.116, 2.912, 7.79], [6.744, 0.899, 8.579], [8.357, 6.763, 9.827], [7.1, 5.345, 6.046], [7.702, 2.66, 7.091], [7.386, 6.855, 8.549], [2.975, 8.925, 9.942], [7.171, 6.848, 5.365], [1.478, 3.361, 10.259], [4.974, 5.748, 9.584], [3.302, 0.584, 12.472], [7.979, 3.232, 11.287], [4.274, 9.896, 9.869], [8.205, 6.91, 11.422], [7.121, 9.606, 11.02], [1.708, 10.411, 6.648], [7.702, 8.119, 7.582], [9.097, 1.572, 5.275], [3.145, 5.312, 11.705], [3.785, 5.048, 13.108], [4.488, 10.1, 8.245], [6.295, 1.896, 7.388], [0.803, 7.573, 9.912], [1.651, 0.476, 12.59], [5.653, 8.899, 6.071], [4.717, 10.113, 6.636], [10.487, 3.394, 6.578], [2.829, 3.945, 10.911], [2.061, 5.731, 15.284], [3.991, 6.29, 10.744], [4.752, 6.004, 24.725], [6.535, 4.379, 19.127], [4.52, 3.437, 14.072], [6.191, 9.508, 23.198], [2.366, 3.859, 17.339], [9.4, 4.238, 19.062], [1.254, 8.469, 12.43], [7.85, 0.8, 20.553], [2.583, 7.728, 20.58], [3.729, 9.422, 20.79], [6.47, 2.362, 20.754], [7.009, 10.325, 18.902], [2.31, 6.006, 24.673], [0.94, 2.507, 23.193], [10.003, 9.506, 24.724], [5.076, 0.757, 22.907], [2.579, 10.316, 15.738], [5.252, 2.683, 18.946], [6.469, 9.494, 21.125], [10.325, 7.757, 22.91], [5.222, 6.004, 19.412], [5.077, 7.755, 22.911], [3.733, 2.728, 20.517], [10.326, 4.257, 22.909], [10.487, 6.017, 19.032], [2.31, 2.507, 24.666], [8.606, 4.676, 16.435], [8.856, 4.255, 24.302], [6.194, 2.506, 23.203], [0.052, 2.564, 19.27], [10.003, 6.006, 24.724], [7.752, 7.809, 20.64], [9.949, 9.903, 17.555], [5.076, 4.255, 22.91], [2.352, 0.754, 22.711], [9.032, 1.273, 18.852], [0.942, 6.007, 23.198], [2.31, 9.51, 24.671], [3.604, 4.254, 24.299], [7.561, 2.509, 24.68], [7.604, 4.252, 22.718], [9.448, 6.995, 17.673], [7.969, 4.248, 20.535], [7.914, 0.568, 17.256], [7.604, 0.762, 22.718], [1.232, 2.604, 21.049], [7.603, 7.756, 22.717], [4.751, 9.505, 24.722], [3.604, 0.754, 24.296], [1.446, 4.437, 19.096], [6.19, 6.005, 23.2], [4.919, 9.768, 17.156], [3.605, 7.755, 24.3], [7.561, 9.51, 24.671], [6.488, 6.027, 21.1], [2.354, 4.258, 22.712], [1.267, 9.473, 21.113], [8.856, 7.756, 24.301], [10.004, 2.505, 24.722], [10.325, 0.756, 22.906], [6.353, 1.887, 17.507], [4.1, 4.45, 18.462], [4.752, 2.504, 24.725], [9.051, 9.421, 20.483], [0.789, 5.223, 14.387], [2.832, 0.808, 20.631], [7.561, 6.007, 24.673], [8.833, 3.989, 13.691], [3.575, 2.112, 17.346], [2.354, 7.756, 22.716], [0.941, 9.506, 23.197], [8.857, 0.756, 24.301], [9.018, 6.252, 20.445], [2.073, 8.891, 14.229], [3.079, 4.371, 15.418], [2.542, 4.315, 20.741], [6.209, 3.887, 15.255], [0.801, 2.715, 17.401], [9.487, 8.418, 16.346], [1.115, 7.824, 19.12], [7.841, 9.448, 16.065], [4.466, 0.746, 19.355], [1.195, 6.012, 21.049], [4.001, 7.667, 19.014], [1.378, 0.756, 19.232], [4.927, 1.348, 15.116], [1.393, 1.79, 10.428], [4.044, 0.608, 16.409], [3.671, 9.74, 13.313], [0.206, 9.626, 19.359], [5.233, 9.359, 19.281], [8.436, 1.956, 15.732], [7.982, 3.617, 15.303], [2.742, 7.105, 14.814], [1.534, 5.689, 16.829], [10.382, 4.765, 12.775], [6.507, 7.642, 19.077], [0.233, 8.495, 14.876]]}, "structure_after_r2SCAN": {"cell_angstrom": [10.5, 10.5, 30.0], "elements": "Si O O O O O O O O O Si O Si O O Si Si Si O O O O Si O O O O O Si O O Si O O O Si Si O O O O O O O O Si O Si O O Si Si Si O Si Si Si Si O O Si O O Si O O O Si O O Si O O O Hf Hf Hf O O Hf Hf O O O O Hf O O O Hf O O Hf O O O Hf O O Hf Hf Hf O Hf O O O O Hf O Hf O O O Hf Hf O O O O Hf O Hf O Hf O O O O Hf O O O O O O O Hf O O O O Hf Hf O Sn O Sn O O Sn O O O O O O O O Mo O Sn Sn O Mo O O Sn O O", "tags": "10111111100010110000100100100100111111000100100010111111100011001100011121121111111122221112121212122121122122222111212221212212122211211121122211111111111111111111111111", "positions_angstrom": [[6.836, 4.252, 11.557], [1.604, 3.578, 8.685], [9.001, 1.565, 9.735], [9.449, 2.843, 21.347], [7.466, 5.688, 12.045], [8.164, 9.591, 9.739], [7.39, 0.581, 11.684], [6.042, 4.586, 10.163], [5.68, 9.299, 10.551], [5.848, 6.997, 9.048], [1.526, 3.075, 7.152], [8.261, 9.441, 5.421], [8.533, 1.701, 11.288], [1.726, 1.472, 7.087], [9.871, 6.659, 11.997], [0.89, 7.35, 11.585], [8.939, 3.014, 6.067], [4.393, 4.19, 7.094], [9.164, 0.213, 7.544], [5.529, 4.785, 6.036], [3.964, 0.615, 10.934], [5.599, 0.946, 6.249], [9.341, 0.075, 5.926], [1.742, 5.994, 11.936], [7.541, 5.536, 7.605], [2.897, 3.779, 6.488], [3.758, 1.997, 13.2], [0.413, 10.182, 5.664], [8.28, 0.438, 8.864], [4.197, 6.234, 21.144], [4.138, 5.215, 8.327], [7.196, 8.347, 6.053], [0.255, 3.969, 11.107], [7.742, 8.331, 11.909], [0.537, 10.019, 10.373], [0.74, 0.756, 11.397], [1.485, 9.045, 9.483], [5.955, 3.576, 12.658], [1.435, 9.415, 7.904], [3.192, 10.084, 6.016], [8.231, 4.339, 5.364], [9.878, 1.304, 12.102], [5.116, 2.912, 7.79], [6.744, 0.899, 8.579], [8.383, 6.766, 9.816], [7.1, 5.345, 6.046], [7.702, 2.66, 7.091], [7.386, 6.855, 8.549], [3.028, 8.952, 9.957], [7.171, 6.848, 5.365], [1.529, 3.369, 10.269], [5.014, 5.717, 9.589], [3.419, 0.601, 12.505], [8.058, 3.222, 11.34], [4.333, 9.914, 9.885], [8.301, 6.898, 11.424], [7.184, 9.593, 11.033], [1.708, 10.411, 6.648], [7.702, 8.119, 7.582], [9.097, 1.572, 5.275], [3.23, 5.27, 11.757], [3.796, 4.946, 13.175], [4.488, 10.1, 8.245], [6.295, 1.896, 7.388], [0.888, 7.595, 9.982], [1.768, 0.534, 12.601], [5.653, 8.899, 6.071], [4.717, 10.113, 6.636], [10.487, 3.394, 6.578], [2.895, 3.942, 10.9], [2.396, 5.713, 15.314], [4.091, 6.244, 10.803], [5.204, 6.362, 25.134], [6.98, 4.725, 19.556], [4.726, 3.405, 14.17], [6.643, 9.865, 23.608], [2.814, 4.159, 17.627], [9.837, 4.574, 19.482], [1.29, 8.468, 12.586], [8.288, 1.137, 20.964], [3.031, 8.081, 20.985], [4.16, 9.792, 21.186], [6.92, 2.715, 21.146], [7.41, 10.704, 19.28], [2.763, 6.364, 25.083], [1.393, 2.864, 23.602], [10.455, 9.864, 25.134], [5.528, 1.115, 23.316], [2.929, 10.344, 15.851], [5.723, 3.021, 19.33], [6.915, 9.856, 21.522], [10.777, 8.114, 23.32], [5.668, 6.334, 19.772], [5.53, 8.113, 23.321], [4.138, 3.111, 20.858], [10.779, 4.615, 23.318], [10.89, 6.351, 19.481], [2.763, 2.864, 25.076], [8.72, 5.092, 16.486], [9.309, 4.612, 24.711], [6.646, 2.864, 23.612], [0.488, 2.894, 19.646], [10.455, 6.363, 25.134], [8.161, 8.148, 21.052], [10.433, 10.21, 17.94], [5.529, 4.613, 23.32], [2.804, 1.112, 23.12], [9.469, 1.61, 19.238], [1.394, 6.365, 23.608], [2.763, 9.868, 25.081], [4.056, 4.612, 24.708], [8.014, 2.867, 25.09], [8.057, 4.609, 23.127], [9.908, 7.286, 18.053], [8.405, 4.57, 20.961], [8.338, 0.95, 17.647], [8.056, 1.119, 23.127], [1.662, 2.982, 21.431], [8.056, 8.114, 23.126], [5.204, 9.863, 25.132], [4.057, 1.112, 24.706], [1.936, 4.874, 19.401], [6.643, 6.363, 23.61], [5.231, 10.124, 17.521], [4.058, 8.112, 24.709], [8.013, 9.867, 25.081], [6.896, 6.396, 21.493], [2.806, 4.615, 23.122], [1.7, 9.819, 21.514], [9.308, 8.113, 24.71], [10.457, 2.862, 25.131], [10.777, 1.113, 23.316], [6.808, 2.293, 17.865], [4.584, 4.716, 18.704], [5.204, 2.861, 25.134], [9.475, 9.755, 20.846], [1.105, 5.108, 14.479], [3.268, 1.174, 21.034], [8.014, 6.365, 25.083], [9.041, 4.11, 13.793], [3.829, 2.229, 17.514], [2.806, 8.113, 23.126], [1.394, 9.864, 23.606], [9.309, 1.113, 24.71], [9.437, 6.595, 20.876], [2.283, 8.9, 14.339], [3.444, 4.399, 15.574], [2.929, 4.67, 21.126], [6.478, 3.949, 15.263], [1.23, 3.044, 17.818], [9.893, 8.733, 16.751], [1.553, 8.151, 19.539], [8.265, 9.795, 16.503], [4.909, 1.121, 19.773], [1.628, 6.349, 21.458], [4.445, 8.039, 19.426], [1.809, 1.09, 19.648], [5.222, 1.498, 15.279], [1.454, 1.793, 10.409], [4.293, 0.769, 16.571], [3.788, 9.73, 13.3], [0.65, 9.953, 19.758], [5.658, 9.729, 19.67], [8.842, 2.291, 16.073], [8.246, 3.847, 15.462], [2.992, 7.097, 14.742], [1.947, 5.832, 16.873], [10.615, 4.799, 12.87], [6.942, 7.988, 19.464], [0.521, 8.665, 15.181]]}, "run_times": ["melt and quench of 2 cells with the learned potential PET-MAD, 64 runs (170 atoms): 3,435 to 5,877 s each on 4 vCPUs (AMD EPYC, Intel Xeon).", "r²SCAN relaxation, 128 runs (170 atoms): 149 to 1,060 s each on 16 vCPUs (AMD EPYC, Intel Xeon).", "HSE06 single point, 3 runs (170 atoms): 478 to 799 s each on 16 vCPUs (AMD EPYC, Intel Xeon)."]}